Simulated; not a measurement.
{"formula": "SrIrF6", "space_group": "Fm-3m", "property": "infrared spectrum", "method": {"name": "r²SCAN, from the harmonic vibrations at Γ and the Born charges, with those charges from Berry phases, and with the electronic permittivity in HSE06", "program": "dft", "known_error": "In our tests of r²SCAN on 200 measured infrared and Raman lines of 41 crystals, half of the frequencies were within 1.6% and nine in ten within 7%, soft ones worst, but no intensity was compared with a measurement; none of those tests was on a magnet."}, "notes": ["In our tests HSE06's electronic permittivity was 5% below the measured one in MnO, and 7 to 25% below PBEsol+U's in four oxides.", "By symmetry, the optical modes are A1g + Eg + T2g, seen in Raman spectra alone; 3T1u, seen in infrared spectra alone; and T1g + T2u, seen in neither.", "Only a few kinds of bond are examined in naming a mode's motion, so it may also stretch others.", "The magnetic order has less symmetry than the atoms, and the modes are averaged over its domains, so any splitting that it causes is left out.", "The lines are at their harmonic, transverse frequencies, and a negative one is imaginary. Stability away from Γ wasn't calculated. Intensities are areas, averaged over directions and for a mole of the formula as it's written. A relative one has the largest as 100, and is null where symmetry forbids the line. Only the main shares of the kinetic energy are given.", "The values leave out spin–orbit coupling.", "The remaining notes are on the crystal's structure and ground state.", "With spin–orbit coupling a gap in r²SCAN is usually too narrow, so it needn't be nearer the real one than the gap without.", "The magnetic orders were compared without spin–orbit coupling, which is strong on Ir, and can change which is lowest.", "r²SCAN can choose the wrong magnetic order, or give one to a crystal that really has none."], "caution": "Some of these results are doubtful; see the notes after them.", "values": {"infrared_active_lines": 3, "strongest_line_cm-1": 563, "its_intensity_km_per_mol": 1819, "total_intensity_km_per_mol": 2137, "highest_polar_longitudinal_frequency_cm-1": 644, "lines": [{"frequency_cm-1": -27, "symmetry": "T1g", "relative_intensity": null, "raman_active": false, "kinetic_energy": "F 100%", "motion": "turns IrF₆ groups"}, {"frequency_cm-1": 157, "symmetry": "T1u", "relative_intensity": 17, "raman_active": false, "kinetic_energy": "Sr 74%, F 18%"}, {"frequency_cm-1": 184, "symmetry": "T2g", "relative_intensity": null, "raman_active": true, "kinetic_energy": "F 100%", "motion": "bends IrF₆ groups"}, {"frequency_cm-1": 206, "symmetry": "T2u", "relative_intensity": null, "raman_active": false, "kinetic_energy": "F 100%", "motion": "bends IrF₆ groups"}, {"frequency_cm-1": 254, "symmetry": "T1u", "relative_intensity": 0, "raman_active": false, "kinetic_energy": "F 69%, Ir 27%", "motion": "bends IrF₆ groups"}, {"frequency_cm-1": 563, "symmetry": "T1u", "relative_intensity": 100, "raman_active": false, "kinetic_energy": "F 83%, Ir 16%", "motion": "stretches Ir–F antisymmetrically"}, {"frequency_cm-1": 596, "symmetry": "Eg", "relative_intensity": null, "raman_active": true, "kinetic_energy": "F 100%", "motion": "stretches Ir–F antisymmetrically"}, {"frequency_cm-1": 656, "symmetry": "A1g", "relative_intensity": null, "raman_active": true, "kinetic_energy": "F 100%", "motion": "stretches Ir–F symmetrically"}]}, "structure": {"cell": {"a": 8.681}, "sites": [["Sr", "4a", 0, 0, 0], ["Ir", "4b", 0.5, 0.5, 0.5], ["F", "24e", 0.2766, 0, 0]], "relaxed_in": "r²SCAN", "starting_structure": "a calculated one from the Alexandria database"}, "ground_state": {"method": "r²SCAN", "program": "dft", "energy_above_hull_meV_per_atom": 47, "magnetic_order": "ferromagnetic", "kind_of_order_is_decided_in_this_method": false}, "notes_on_the_results": {"notes": ["The Born charges, as means over directions and each element's atoms, are 2.82 for Sr, 3.42 for Ir and −1.04 for F. A line's dipole needn't follow from the mean Born charges, since their principal values run from −2.27 to −0.42 for F. A flat surface's strongest phonon polariton, at which the permittivity is −1, lies at 618 cm⁻¹.", "The lowest vibration at Γ, at 27i cm⁻¹, is too near zero to tell whether the crystal would distort.", "The remaining notes are on the crystal's structure and ground state.", "The crystal lies 47 meV per atom above another structure of this formula, one built by analogy with a form of BaIrF₆, in space group P-1.", "The magnetic order is undecided, since the lowest states are too close to rank with confidence.", "The gap depends on the order: in r²SCAN and on the same k-points, another state, with opposed spins and no net moment, has a gap that is 0.07 eV wider.", "A distortion to a lower symmetry shifts atoms by up to 0.04 Å, which is averaged out in the structure that is given.", "Without a U, the gap in r²SCAN of a compound with moments on an open d shell can be several times too narrow.", "Spin–orbit coupling takes the ground state's largest spin moment from 0.52 to 0.03 μB."]}, "run_times": {"this_property": ["r²SCAN finite-difference Γ-point phonons with their ground state (8 atoms, 6×6×6 k-mesh, spin-polarised): 87 s on 16 vCPUs (AMD EPYC).", "r²SCAN single point with Berry-phase polarisation, 10 runs (8 atoms, 6×6×6 k-mesh, spin-polarised): 15 to 56 s each on 4 vCPUs, summing to 3.6 min.", "r²SCAN single point with Berry-phase polarisation (8 atoms, 6×6×6 k-mesh, spin-polarised): 26 s on 16 vCPUs (AMD EPYC).", "HSE06 single point (8 atoms, 75 k-points, spin-polarised): 17 s on 16 vCPUs (AMD EPYC).", "HSE06 DFPT permittivity and Born charges with their ground state (8 atoms, 75 k-points, further k-points of its own for the field's response, spin-polarised): 1.9 min on 32 vCPUs (AMD EPYC).", "Together these used 1.9 vCPU-hours."]}}